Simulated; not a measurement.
{"what": "the N 1s XPS line, atom by atom", "series": ["the N 1s line in this stack, by the atom's bonds and depth, with typical atoms of the commonest and the most unlike bondings", "the N 1s line of N in each bonding at an interface, from that of the amorphous Si₃N₄ there, by the stack"], "stack": "amorphous Al₂O₃ on amorphous Si₃N₄", "model": "The clean cell has 256 atoms and is 11.0 × 11.0 Å in the plane. It repeats 12 Å of amorphous Si₃N₄ and 11 Å of amorphous Al₂O₃, with no vacuum. The periodic stack has 12 Å of amorphous Si₃N₄ and 11 Å of amorphous Al₂O₃, with two abrupt interfaces and no hydrogen. Both glasses were melted and quenched together, with walls to keep their atoms from mixing, on the learned potential NEP89, and then annealed on the learned potential PET-MAD, while a restraint kept the layers from polarising along the normal. This one was chosen from 8 that r²SCAN relaxed, by their energies, gaps, built-in fields and odd coordinations. r²SCAN aged it by keeping whichever of 280 local disturbances lowered it, and relaxed its atoms and its period at a fixed area. It keeps a mean in-plane compression of 3 GPa, the interfaces' own included. The disorder of so small a cell leaves a built-in field of about 0.4 V/nm in the amorphous Si₃N₄ and 0.8 V/nm in the amorphous Al₂O₃, in r²SCAN. It is one model of many possible local structures. Its offsets depend much on the model, and shouldn't be taken for a real stack's. It puts Al₂O₃'s conduction edge over 1 eV under Si₃N₄'s, where this study's stacks of each on Si imply about 0.3 eV.", "method": "XPS binding energies by ΔSCF in VASP 6.6.1, with plane waves to 420 eV and PAW potentials, in the screened hybrid HSE06, the meta-GGA r²SCAN and the GGA PBEsol, each self-consistent. A binding energy is the total energy with one core electron taken from one atom, less the ground state's, with the atoms held. The valence electrons relax about the hole. The hole is spherical and has no spin, and the other core electrons are frozen, so there are no multiplets, spin–orbit splittings, satellites or widths. The structures were relaxed beforehand in our DFT code's HSE06. The runs have the one k-point (¼, ¼, ¼). The electron leaves the cell, and the hole's periodic images are removed by this study's own solution of Komsa and Pasquarello's model, with the layers' calculated optical permittivities. That leaves a lone hole at its nearest interface, with the thick layer on each side going on for ever, and with any layer of under 8.5 Å between them as it is. No layer has free carriers. The PAW files are Al_GW, N, O and Si_GW. VASP's warning from BRMIX comes once, as a charged cell's run starts from neutral atoms' densities, and is harmless there. Where mixing didn't settle, a run went on by direct minimisation, and any error from FEXCP is that first try's.", "known_errors": "Against measurements, this study's HSE06 values (r²SCAN's at metals) were off on average by 0.32 eV (28.4%) in 55 shifts of atoms at interfaces or defects (with the right sign in 50 of the 51 of 0.3 eV or more), 0.33 eV (12.1%) in 16 shifts between layers (with the right sign in 16 of the 16 of 0.3 eV or more) and 0.42 eV (42% of a typical shift of 1 eV) in 38 lines counted from another element's or from a metal's Fermi level. Our marks are 25% with nine right signs in ten for each of the first two groups, and 0.5 eV for the third. By those, the first misses. Without GeO₂'s values, whose miss led us to change Ge's PAW file, the first group was 0.29 eV (26.6%) off, and the first misses. 49 more measured values have no calculated one. A measured peak's assignment to a bonding is itself often inferred, and some were measured on another shell, as Ga's and Ge's 3d. As a test of the frozen core, HSE06's shifts between gas molecules were set against all-electron ΔSCF in PySCF: N 1s was, on average over 5 shifts, 0.07 eV (2%) off. In r²SCAN, a cell of twice the area moved six shifts in three clean stacks by up to 0.04 eV (4% of a shift of 1 eV), and a 4 × 4 mesh of k-points by up to 0.01. A shift between two layers includes this model's interface dipole. Its error can only be judged from the band offsets, which have the functional's own error too. In our DFT code's HSE06 its barrier for electrons from amorphous Si₃N₄ into amorphous Al₂O₃, as a mean over its interfaces, is 1.60 eV (29% of the latter layer's calculated gap) under the difference of their measured barriers on Si, and has the opposite sign, so which side's band edge is the higher is probably wrong here.", "conventions": "A shift is positive where the binding energy is higher, and counts from a layer's mean line in the clean stack: N 1s from that of the amorphous Si₃N₄. A mean line is that of the layer's regular inner atoms, with their mean initial state and the mean screening of up to three of them. A shift's initial-state part is that of the core's Kohn–Sham level in the ground state, and its final-state part is the rest, which comes from how the hole is screened. Where both layers have an element, each atom's shift counts from the layer in which it lies. No shift between the two layers is given, since this model's interface dipole is probably far from a real stack's. Each binding energy is calculated as a difference from the same line in a gas, and put on an absolute scale by the measured N 1s at 405.56 eV in NH₃ (as given in Huang, J. Chem. Theory Comput., 20, 7990, 2024). A shift uses no measured value. The valence edge of amorphous Si₃N₄ is its bulk's, at the layer's middle in the clean stack, in each functional's own bands, and a crystal's includes spin–orbit coupling. Its distance from this cell's last filled level is our DFT code's, with r²SCAN's for PBEsol. A measurement from the Fermi level is higher by that level's height over the edge. An IAO charge is an atom's charge in our DFT code's intrinsic atomic orbitals, in HSE06, without the hole. Atoms keep their numbers in the clean stack. A depth counts from the plane that divides two layers, which an interface's own atoms can lie on either side of. Interface 1 is amorphous Si₃N₄ under amorphous Al₂O₃. Interface 2 is amorphous Si₃N₄ over amorphous Al₂O₃.", "mean_lines": [{"line": "N 1s", "layer": "amorphous Si₃N₄", "inner_atoms": 35, "of_which_a_hole_counts_in_the_mean": 3, "shift_eV": "the zero", "N 1s binding energy from the valence edge of amorphous Si₃N₄, eV": {"HSE06": 395.98, "r²SCAN": 396.55, "PBEsol": 396.9}, "standard_deviation_of_their_initial_state_shifts_in_PBEsol_eV": 0.52, "slope_of_the_layer's_initial_state_shifts_along_z_in_PBEsol_eV_per_nm": 0.02, "part of the line that is screening by the other layers, in the continuum model, eV": 0.04}], "atoms_with_a_hole": [{"atom": "N107", "place": "4.5 Å into the amorphous Si₃N₄ from interface 1", "bonds_angstrom": {"Si39": 1.652, "Si46": 1.675, "Si43": 1.709}, "bond_angles_degrees": [116, 121, 123], "iao_charge": -1.17, "N 1s shift, eV": {"HSE06": -0.75, "r²SCAN": -0.74, "PBEsol": -0.69}, "parts_of_PBEsol's_shift_eV": {"initial_state": -0.81, "final_state": 0.12}}, {"atom": "N59", "place": "3.9 Å into the amorphous Si₃N₄ from interface 1", "bonds_angstrom": {"Si4": 1.677, "Si44": 1.739, "Si3": 1.753}, "bond_angles_degrees": [86, 109, 159], "iao_charge": -1.15, "N 1s shift, eV": {"HSE06": 0.13, "r²SCAN": 0.12, "PBEsol": 0.13}, "parts_of_PBEsol's_shift_eV": {"initial_state": 0.22, "final_state": -0.09}}, {"atom": "N66", "place": "1.5 Å into the amorphous Si₃N₄ from interface 1", "bonds_angstrom": {"Si48": 1.698, "Si16": 1.708, "Al129": 1.825}, "bond_angles_degrees": [117, 119, 121], "iao_charge": -1.11, "N 1s shift, eV": {"HSE06": 0.05, "r²SCAN": 0.05, "PBEsol": 0.03}, "parts_of_PBEsol's_shift_eV": {"initial_state": 0.12, "final_state": -0.09}}, {"atom": "N87", "place": "0.6 Å into the amorphous Al₂O₃ from interface 1", "bonds_angstrom": {"Si40": 1.712, "Al149": 1.847, "Al138": 1.889, "Al133": 1.979}, "iao_charge": -1.14, "N 1s shift, eV": {"HSE06": 0.01, "r²SCAN": -0.01, "PBEsol": -0.02}, "parts_of_PBEsol's_shift_eV": {"initial_state": -0.02, "final_state": 0.0}}, {"atom": "N81", "place": "0.2 Å into the amorphous Al₂O₃ from interface 2", "bonds_angstrom": {"Si41": 1.707, "Si5": 1.725, "Al176": 1.887}, "bond_angles_degrees": [113, 116, 128], "iao_charge": -1.13, "N 1s shift, eV": {"HSE06": -0.39, "r²SCAN": -0.38, "PBEsol": -0.37}, "parts_of_PBEsol's_shift_eV": {"initial_state": -0.3, "final_state": -0.07}}, {"atom": "N86", "place": "0.4 Å into the amorphous Si₃N₄ from interface 2", "bonds_angstrom": {"Si53": 1.692, "Si13": 1.789, "Al165": 1.877, "Al169": 1.935}, "iao_charge": -1.12, "N 1s shift, eV": {"HSE06": 0.74, "r²SCAN": 0.73, "PBEsol": 0.71}, "parts_of_PBEsol's_shift_eV": {"initial_state": 0.59, "final_state": 0.12}}, {"atom": "N61", "place": "1.2 Å into the amorphous Si₃N₄ from interface 2", "bonds_angstrom": {"Si54": 1.686, "Si50": 1.71, "Si24": 1.71}, "bond_angles_degrees": [105, 121, 124], "iao_charge": -1.12, "N 1s shift, eV": {"HSE06": 0.2, "r²SCAN": 0.21, "PBEsol": 0.2}, "parts_of_PBEsol's_shift_eV": {"initial_state": -0.04, "final_state": 0.24}}, {"atom": "N101", "place": "4.1 Å into the amorphous Si₃N₄ from interface 2", "bonds_angstrom": {"Si23": 1.607, "Si6": 1.639}, "bond_angles_degrees": [116], "iao_charge": -1.16, "N 1s shift, eV": {"HSE06": -2.07, "r²SCAN": -2.03, "PBEsol": -1.97}, "parts_of_PBEsol's_shift_eV": {"initial_state": -1.72, "final_state": -0.25}}, {"atom": "N77", "place": "4.4 Å into the amorphous Si₃N₄ from interface 2", "bonds_angstrom": {"Si25": 1.819, "Si28": 1.903, "Si52": 1.91, "Si23": 1.936}, "iao_charge": -1.03, "N 1s shift, eV": {"HSE06": 0.79, "r²SCAN": 0.76, "PBEsol": 0.71}, "parts_of_PBEsol's_shift_eV": {"initial_state": 1.18, "final_state": -0.47}}, {"atom": "N113", "place": "5.7 Å into the amorphous Si₃N₄ from interface 2", "bonds_angstrom": {"Si31": 1.67, "Si14": 1.726, "Si8": 1.741}, "bond_angles_degrees": [91, 120, 128], "iao_charge": -1.13, "N 1s shift, eV": {"HSE06": -0.01, "r²SCAN": 0.01, "PBEsol": -0.01}, "parts_of_PBEsol's_shift_eV": {"initial_state": 0.02, "final_state": -0.03}}], "agreement_of_the_functionals_on_those_shifts": {"margin": 0.1, "all methods": {"on_each_atom's_sign": {"agree": 7, "disagree": 0, "too_close_to_tell": 3}, "on_each_pair's_order": {"agree": 39, "disagree": 0, "too_close_to_tell": 6}}, "r²SCAN against HSE06": {"on_each_atom's_sign": {"agree": 7, "disagree": 0, "too_close_to_tell": 3}, "on_each_pair's_order": {"agree": 39, "disagree": 0, "too_close_to_tell": 6}, "mean_difference": 0.002, "mean_absolute_difference_as_percent_of_the_mean_size": 3.1, "mean_absolute_difference_in_changes_between_atoms_as_percent_of_their_mean_size": 2.7}, "PBEsol against HSE06": {"on_each_atom's_sign": {"agree": 7, "disagree": 0, "too_close_to_tell": 3}, "on_each_pair's_order": {"agree": 39, "disagree": 0, "too_close_to_tell": 6}, "mean_difference": 0.002, "mean_absolute_difference_as_percent_of_the_mean_size": 6.6, "mean_absolute_difference_in_changes_between_atoms_as_percent_of_their_mean_size": 6.5}}, "PBEsol's initial-state shifts of all the N atoms, with no hole": [{"layer": "amorphous Si₃N₄", "bonded_to": "three Al and one Si", "atoms": 1, "mean_eV": -0.02}, {"layer": "amorphous Si₃N₄", "bonded_to": "two Al and two Si", "atoms": 4, "mean_eV": 0.58, "range_eV": [0.08, 1.04]}, {"layer": "amorphous Si₃N₄", "bonded_to": "two Si and one Al", "atoms": 14, "mean_eV": 0.04, "range_eV": [-0.7, 0.81]}, {"layer": "amorphous Si₃N₄", "bonded_to": "two Si", "atoms": 1, "mean_eV": -1.72}, {"layer": "amorphous Si₃N₄", "bonded_to": "three Si", "atoms": 51, "mean_eV": 0.02, "range_eV": [-1.12, 1.14]}, {"layer": "amorphous Si₃N₄", "bonded_to": "four Si", "atoms": 1, "mean_eV": 1.18}], "median minutes for one hole on 32 CPUs, with each functional starting from the last one's orbitals": {"PBEsol": 1.9, "r²SCAN": 2.6, "HSE06": 12.1}, "run_times": ["single points of the ground state in VASP, in PBEsol, then r²SCAN, then HSE06 (256 atoms): 1,177 s on 32 vCPUs (AMD EPYC).", "single points with a core hole in VASP, in PBEsol, then r²SCAN, then HSE06, 10 runs (256 atoms): 906 to 1,753 s each on 32 vCPUs (AMD EPYC, Intel Xeon)."]}